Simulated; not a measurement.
{"formula": "K3CoBr5", "space_group": "I4/mcm", "property": "band gap", "method": {"name": "HSE06, without phonons or spin–orbit coupling", "program": "dft", "known_error": "In our tests on 44 magnetic insulators of 3d metals, HSE06 missed the measured gap, mostly an edge of absorption, by 0.7 eV on average, and was usually too wide."}, "notes": ["Excitations within a partly filled d shell can absorb light far below this gap.", "Coordinates of k are in the reciprocal axes of the conventional cell.", "The remaining notes are on the crystal's structure and ground state.", "r²SCAN+U+rVV10 can choose the wrong magnetic order, or give one to a crystal that really has none."], "caution": "The crystal's structure or ground state is in some doubt; see the notes after the results.", "values": {"band_gap_eV": 3.85, "gap_type": "direct", "valence_top_at": "zone-boundary point k = (0, 0, 1)", "conduction_bottom_at": "zone-boundary point k = (0, 0, 1)", "least_direct_gap_eV": 3.85, "sizes_of_the_largest_moments_within_atomic_spheres_μB": {"Co": 2.6}}, "structure": {"cell": {"a": 8.715, "c": 14.709}, "sites": [["K", "4a", 0, 0, 0.25], ["K", "8h", 0.1559, 0.6559, 0], ["Co", "4b", 0, 0.5, 0.25], ["Br", "4c", 0, 0, 0], ["Br", "16l", 0.1524, 0.6524, 0.3516]], "relaxed_in": "r²SCAN+U+rVV10 (U = 2.3 eV on Co)", "starting_structure": "a calculated one from the Alexandria database"}, "ground_state": {"method": "r²SCAN+U+rVV10", "program": "dft", "energy_above_hull_meV_per_atom": 5, "band_gap_eV": 2.88, "magnetic_order": "antiferromagnetic", "kind_of_order_is_decided_in_this_method": false}, "notes_on_the_results": {"notes": ["The remaining notes are on the crystal's structure and ground state.", "The magnetic order is undecided, since the lowest states are too close to rank with confidence.", "The gap depends on the order: in r²SCAN+U+rVV10 and on the same k-points, another state, with a net moment of 3.0 μB per formula unit, has a gap that is 0.10 eV narrower."]}, "run_times": {"this_property": ["HSE06 single point with band energies (18 atoms, 16 k-points, bands at 2 k-points, spin-polarised): 1.7 min on 16 vCPUs (Intel Xeon)."]}}